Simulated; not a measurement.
{"formula": "Cu5AgZn6", "space_group": "Cmmm", "property": "plasma frequency and Fermi velocity", "method": {"name": "r²SCAN", "program": "The DFT code and BoltzTraP2 26.3.1", "known_error": "In our tests on 28 metals, its plasma frequencies missed the measured ones by 13% in the median and were mostly too high, most of all in the magnets Fe and FeSn, at 1.7 and 2.6 times the measured."}, "notes": ["BoltzTraP2 interpolated the bands from 11214 irreducible k-points. The sums over the Fermi surface are at 300 K, without spin–orbit coupling. The plasma frequency is Drude's, unscreened. All electrons are taken to have one mean free path λ, which isn't calculated. Correlations that make electrons heavier are left out."], "structure": {"cell": {"a": 3.902, "b": 11.739, "c": 6.805}, "sites": [["Cu", "2a", 0, 0, 0], ["Cu", "4i", 0, 0.3338, 0], ["Cu", "4j", 0, 0.3286, 0.5], ["Ag", "2d", 0, 0, 0.5], ["Zn", "4l", 0, 0.5, 0.2366], ["Zn", "8n", 0, 0.1702, 0.2421]], "relaxed_in": "r²SCAN", "starting_structure": "a calculated one from the Alexandria database"}, "values": {"plasma_frequency_eV": 8.98, "rms_fermi_velocity_1e5_m_per_s": 12.9, "resistivity_times_mean_free_path_1e-16_ohm_m2": 8.07, "lowest_plasma_frequency_eV": 8.78, "highest_plasma_frequency_eV": 9.18, "resistivity_times_mean_free_path_along_best_axis_1e-16_ohm_m2": 7.67, "resistivity_times_mean_free_path_along_worst_axis_1e-16_ohm_m2": 8.66}, "ground_state": {"method": "r²SCAN", "program": "dft", "energy_above_hull_meV_per_atom": 30, "magnetic_order": "none"}, "notes_on_the_results": {"notes": ["The plasma frequency is 9.18 eV along a, 8.98 along b and 8.78 along c, with a root mean square of 8.98. On their own k-mesh, these sums have 0.24 states per eV and atom at the Fermi level.", "The resistivity times λ is 7.67 × 10⁻¹⁶ Ω m² along a, 7.94 along b and 8.66 along c, with a harmonic mean of 8.07.", "The remaining notes are on the crystal's structure and ground state.", "The crystal's relaxation began in space group C2/m with 12 atoms in the primitive cell, and ended within 0.03 Å of the higher symmetry of space group Cmmm."]}, "run_times": {"this_property": ["r²SCAN single point with band energies, 25 runs (12 atoms, 300 k-points): from 13 s (bands at 320 k-points) to 69 s (bands at 1,020 k-points) on 16 vCPUs, summing to 16 min.", "BoltzTraP2, band interpolation and Boltzmann transport, 4 runs (12 atoms, 8 bands): from 17 s (228 irreducible k-points) to 26 s (1,463 irreducible k-points) on 4 vCPUs (AMD EPYC), summing to 83 s.", "BoltzTraP2, band interpolation and Boltzmann transport, 2 runs (12 atoms, 8 bands): 54 s (3,860 irreducible k-points) and 7.1 min (11,214 irreducible k-points) on 32 vCPUs (Intel Xeon).", "Together these used 8.6 vCPU-hours."]}}